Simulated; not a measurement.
{"formula": "LiBaFeF6", "space_group": "P312", "property": "relaxed structure and formation energy", "method": {"name": "r²SCAN+U (U = 2.5 eV on Fe)", "program": "dft", "known_error": "On oxides and halides with a U in our tests, it missed measured formation enthalpies by 0.03 eV per atom and volumes by 1% on average. Its competing phases and elements may have used any of our builds. Put on one zero, their energies agreed within 0.13 meV per atom in nine of ten, but about one magnetic run in fifty ended in another state."}, "notes": ["A learned potential took the relaxation's first steps, and DFT finished it. No distortion of lower symmetry was looked for, except any that an order of spins or orbitals brings, so the crystal may be unstable against one.", "The hull is built from a list of measured and predicted phases of these elements, in the same method. Most of those were relaxed by a learned potential and then loosely by DFT, which in a few left the potential's cell as it was.", "The energies of the metals with a U, and of O₂, F₂ and Cl₂, each have a shift that is fitted to measured formation enthalpies.", "In our tests on fluorides of Cr and Co, the method favoured the metal's higher valence by about 0.2 eV per metal atom, which bears on the energy above the hull.", "The formation energy is relative to bcc Li, bcc Ba, Fe's fitted energy and F₂'s fitted energy.", "Our list of phases has no other structure of this formula, so none was compared.", "In our tests on five chlorides and bromides, the gap in r²SCAN with a U was up to 1.5 eV too narrow. We have tested no fluoride, whose gap may be several eV too narrow.", "r²SCAN+U can choose the wrong magnetic order, or give one to a crystal that really has none."], "caution": "Some of these results are doubtful; see the notes after them.", "structure": {"cell": {"a": 5.256, "c": 5.561}, "sites": [["Li", "1a", 0, 0, 0], ["Ba", "1d", "1/3", "2/3", 0.5], ["Fe", "1e", "2/3", "1/3", 0], ["F", "6l", 0.3451, 0.0551, 0.2009]], "relaxed_in": "r²SCAN+U (U = 2.5 eV on Fe)", "before_relaxation": {"source": "a calculated one from the Alexandria database", "space_group": "P312", "cell": {"a": 5.357, "c": 5.601}, "sites": [["Li", "1a", 0, 0, 0], ["Ba", "1d", "1/3", "2/3", 0.5], ["Fe", "1e", "2/3", "1/3", 0], ["F", "6l", 0.3487, 0.0547, 0.2009]]}}, "values": {"formation_energy_eV_per_atom": -3.304, "energy_above_hull_meV_per_atom": 16, "band_gap_eV": 3.98, "gap_is_direct": false, "least_direct_gap_eV": 4.88, "density_g_per_cm3": 3.92, "volume_Å3_per_atom": 14.78, "magnetic_order": "ferromagnetic", "kind_of_order_is_decided_in_this_method": false, "net_moment_μB_per_formula_unit": 5.0, "dimensions_of_bonding": 3, "is_polar": false, "nearest_neighbours_Å": {"Fe–F": 1.94, "Li–F": 2.02, "Ba–F": 2.61}, "neighbours": {"Li": "6 F at 2.02 Å [LiF₆ octahedron, angles 78 to 99°]", "Ba": "6 F at 2.61 Å [BaF₆ octahedron, angles 84 to 98°]", "Fe": "6 F at 1.94 Å [FeF₆ octahedron, angles 82 to 99°]", "F": "1 Fe at 1.94 Å, 1 Li at 2.02 Å and 1 Ba at 2.61 Å"}, "shortest_distances_of_other_pairs_Å": {"Li–Fe": 3.03}, "lowest_mixture_of_other_formulas": [{"formula": "BaFeF5", "space_group": "P2_1/c", "share_of_atoms": 0.778, "formation_energy_eV_per_atom": -3.359, "structure_is_from": "the Materials Project"}, {"formula": "LiF", "space_group": "Fm-3m", "share_of_atoms": 0.222, "formation_energy_eV_per_atom": -3.182, "structure_is_from": "the Materials Project"}], "energy_above_that_mixture_meV_per_atom": 16}, "notes_on_the_results": {"notes": ["Another state ties with parallel spins, which are shown by convention.", "The lowest orders that were compared lie within 1 meV per magnetic atom of each other, so in this method the crystal would order only below about 10 K, if at all, unless other pairs of spins couple more strongly.", "Through its 6 F, Li shares edges with 3 Fe, and corners with 6 Ba. Through its 6 F, Ba shares corners with 6 Li and 6 Fe. Through its 6 F, Fe shares edges with 3 Li, and corners with 6 Ba.", "The relaxed crystal is itself among the listed phases, one from Alexandria.", "The magnetic order is undecided, since the lowest states are too close to rank with confidence.", "The gap depends on the order: in r²SCAN+U and on the same k-points, another state, with opposed spins and no net moment, has a gap that is 0.05 eV wider.", "Occupations of the d shells' natural orbitals, out of 1 for each spin, with U = 2.5 eV on Fe: Fe, majority 0.99 × 5 and minority 0.20 × 2, 0.08 × 2, 0.07.", "The band gap runs from the top of the valence bands at a point near k = (0.34, 0.32, 0.18) in the majority spin to the bottom of the conduction bands at a point near k = (0.34, 0.33, 0.47) in the other. The least direct gap within one spin lies at a point near k = (0.12, 0.13, 0.08). Here k is in the reciprocal axes of the conventional cell."]}, "run_times": {"relaxation_and_ground_state": ["The learned potential PET-OMat, first guess at the structure, which DFT may not use (9 atoms): 15 s on 4 vCPUs (AMD EPYC).", "r²SCAN+U single point, 10 runs (spin-polarised): from 14 s (9 atoms, 81 k-points) to 58 s (9 atoms, 336 k-points) on 4 vCPUs (Intel Xeon), summing to 4.5 min.", "r²SCAN+U single point (18 atoms, 168 k-points, spin-polarised): 12 s on 16 vCPUs (AMD EPYC).", "r²SCAN+U relaxation (9 atoms, 81 k-points, spin-polarised, 5 steps): 25 s on 4 vCPUs (Intel Xeon).", "r²SCAN+U single point (9 atoms, 81 k-points, light settings): 18 s on 4 vCPUs (Intel Xeon).", "r²SCAN+U single point with band energies, 2 runs (9 atoms, 336 k-points, spin-polarised): 6 s (bands at 45 k-points) and 22 s (bands at 68 k-points) on 16 vCPUs.", "r²SCAN+U single point with band energies (9 atoms, 336 k-points, bands at 21 k-points, spin-polarised): 52 s on 4 vCPUs (Intel Xeon).", "Together these used 36 vCPU-minutes."]}}